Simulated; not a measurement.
{"formula": "Tl2ZnGeTe4", "space_group": "I-42m", "property": "relaxed structure and formation energy", "method": {"name": "r²SCAN+rVV10", "program": "our DFT code"}, "notes": ["A learned potential took the relaxation's first steps, and DFT finished it. No distortion of lower symmetry was looked for, except any that an order of spins or orbitals brings, so the crystal may be unstable against one.", "The values with spin–orbit coupling rest on a further run, with no atom moved. All the others leave it out. In our tests on six compounds, our DFT code and VASP differed by 0.01 eV per atom on average in the coupling's effect on the formation energy.", "The hull is built from a list of measured and predicted phases of these elements, in the same method. Most of those were relaxed by a learned potential and then loosely by DFT, which in a few left the potential's cell as it was.", "Without spin–orbit coupling, which lowers free atoms of Tl, Pb, Bi and Po, the cohesive energy is too high.", "Our list of phases has no other structure of this formula, so none was compared.", "Its two gaps alone don't show whether spin–orbit coupling has inverted the bands."], "caution": "Some of these results are doubtful; see the notes after them.", "structure": {"cell": {"a": 8.446, "c": 6.826}, "sites": [["Tl", "4c", 0, 0.5, 0], ["Zn", "2a", 0, 0, 0], ["Ge", "2b", 0, 0, 0.5], ["Te", "8i", 0.1693, 0.1693, 0.2574]], "relaxed_in": "r²SCAN+rVV10", "before_relaxation": {"source": "a calculated one, made by putting other elements into a structure from the Materials Project or the Crystallography Open Database and relaxing it with the learned potential PET-OMat", "space_group": "I-42m", "cell": {"a": 8.631, "c": 6.925}, "sites": [["Tl", "4c", 0, 0.5, 0], ["Zn", "2a", 0, 0, 0], ["Ge", "2b", 0, 0, 0.5], ["Te", "8i", 0.1676, 0.1676, 0.2572]]}}, "values": {"formation_energy_eV_per_atom": -0.325, "energy_above_hull_meV_per_atom": 0, "cohesive_energy_eV_per_atom": 2.88, "band_gap_eV": 0.47, "gap_is_direct": false, "least_direct_gap_eV": 0.51, "density_g_per_cm3": 7.21, "volume_Å3_per_atom": 30.43, "magnetic_order": "none", "formation_energy_with_spin_orbit_eV_per_atom": -0.288, "band_gap_with_spin_orbit_eV": 0.38, "least_direct_gap_with_spin_orbit_eV": 0.38, "dimensions_of_bonding": 3, "is_polar": false, "nearest_neighbours_Å": {"Ge–Te": 2.61, "Zn–Te": 2.68, "Tl–Tl": 3.41}, "neighbours": {"Tl": "2 Tl at 3.41 Å and 8 Te (4 at 3.55 and 4 at 3.60 Å)", "Zn": "4 Te at 2.68 Å [ZnTe₄ tetrahedron, angles 98 to 115°]", "Ge": "4 Te at 2.61 Å [GeTe₄ tetrahedron, angles 101 to 114°]", "Te": "1 Ge at 2.61 Å, 1 Zn at 2.68 Å (Ge–Te–Zn 80°) and 4 Tl (2 at 3.55 and 2 at 3.60 Å)"}, "shortest_distances_of_other_pairs_Å": {"Zn–Ge": 3.41}, "lowest_mixture_of_other_formulas": [{"formula": "Tl2GeTe3", "space_group": "Pnma", "share_of_atoms": 0.75, "formation_energy_eV_per_atom": -0.247, "structure_is_from": "the Materials Project"}, {"formula": "ZnTe", "space_group": "F-43m", "share_of_atoms": 0.25, "formation_energy_eV_per_atom": -0.534, "structure_is_from": "the Materials Project"}], "energy_above_that_mixture_meV_per_atom": -6}, "notes_on_the_results": {"notes": ["With a gap as narrow as this crystal's, r²SCAN+rVV10 can put the wrong valley lowest, as it does in Ge.", "Through its 8 Te, Tl shares faces with 2 Tl, edges with 4 Tl, 2 Zn and 2 Ge, and corners with 8 Tl, 4 Zn and 4 Ge. Through its 4 Te, Zn shares edges with 4 Tl and 2 Ge, and corners with 8 Tl. Through its 4 Te, Ge shares edges with 4 Tl and 2 Zn, and corners with 8 Tl.", "The formation energy is relative to hcp Tl, hcp Zn, diamond Ge and trigonal Te.", "The relaxed crystal is itself among the listed phases, one from our own calculations.", "No moments survive from a start with parallel spins.", "The band gap is indirect, from the zone-boundary point k = (1, 0, 0) to a point near k = (0.5, 0.5, 0.26). The least direct gap lies at a point near k = (0, 0, 0.82). Here k is in the reciprocal axes of the conventional cell.", "In r²SCAN+rVV10, a gap as narrow as this crystal's is often half the real one, or less."], "on_the_method": {"known_error": "On compounds with a large volume per atom in our tests, it missed measured formation enthalpies by 0.06 eV per atom and volumes by 1.7% on average. Its competing phases and elements may have used any of our builds. Put on one zero, their energies agreed within 0.13 meV per atom in nine of ten, but about one magnetic run in fifty ended in another state."}}, "run_times": {"relaxation_and_ground_state": ["Our DFT code, r²SCAN+rVV10 single point, 3 runs (8 atoms): from 4 s (45 k-points) to 7 s (45 k-points, spin-polarised) on 4 vCPUs (AMD EPYC), summing to 17 s.", "Our DFT code, r²SCAN+rVV10 relaxation (8 atoms, 96 k-points, 6 steps): 15 s on 4 vCPUs (AMD EPYC).", "Our DFT code, r²SCAN+rVV10 relaxation (8 atoms, 192 k-points, 4 steps): 12 s on 16 vCPUs (Intel Xeon).", "Our DFT code, r²SCAN+rVV10 single point with band energies, 3 runs (8 atoms, 96 k-points): from 7 s (bands at 15 k-points) to 13 s (bands at 60 k-points) on 4 vCPUs (AMD EPYC), summing to 29 s.", "Our DFT code, r²SCAN+rVV10+SOC single point with band energies, 2 runs (8 atoms, 45 k-points): 23 s (bands at 11 k-points) and 31 s (with a search for the band edges over many further k-points) on 16 vCPUs (Intel Xeon).", "Together these used 22 vCPU-minutes."]}}